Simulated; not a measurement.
{"formula": "Er5Mg24", "space_group": "I-43m", "property": "surface energy and work function", "of": {"face": "(1 0 0)", "terminations": ["2 Mg, with Er at 0.37 Å beneath it as cut", "4 Mg, with 4 Mg at 0.60 Å and 2 Er at 1.08 Å beneath it as cut"]}, "method": {"name": "r²SCAN on a slab", "program": "our DFT code", "known_error": "In our r²SCAN tests, work functions were 0.2 eV too low on average and up to 0.7 (37 faces of 16 crystals), and five elements' mean surface energies within 21% of measurement; compounds' are untested."}, "notes": ["The surface stress is rough: in our test on one face of a metal, it went from 0.8 to 1.9 N/m with the mesh and the thickness.", "The cut breaks 27.2 Mg–Mg (2.86 to 3.40 Å), 14.4 Er–Mg (3.21 to 3.64 Å) and 1.6 Er–Er (3.61 Å) bonds per nm², for the two new faces together.", "The slab's two sides differ, so its energy and stress are their means, and any pair of numbers is in the order of the terminations.", "The slab is bare and stoichiometric. A learned potential (PET-OMat) chose its cut and starting positions, from which r²SCAN relaxed it, with its middle held. A reconstruction may have been missed, and no other thickness was tried.", "The remaining notes are on the crystal's structure and ground state.", "Er is calculated as trivalent, with its 4f electrons held in the core, so their moment and levels are left out. Its PAW file is pslibrary's, regenerated with an added f projector that was set by agreement with VASP."], "caution": "Some of these results are doubtful; see the notes after them.", "structure": {"cell": {"a": 11.189}, "sites": [["Er", "2a", 0, 0, 0], ["Er", "8c", 0.1864, 0.1864, 0.1864], ["Mg", "24g", 0.0902, 0.0902, 0.7189], ["Mg", "24g", 0.1436, 0.1436, 0.467]], "relaxed_in": "r²SCAN", "starting_structure": "a calculated one from the Materials Project", "slab": {"atoms": 58, "thickness_A": 11.2, "surface_cell": {"a": 11.19, "b": 11.19, "gamma": 90.0}}}, "values": {"mean_surface_energy_J_per_m2": 0.94, "work_function_eV": [3.06, 3.67], "mean_tensile_surface_stress_averaged_over_directions_N_per_m": 0.5, "outer_atoms_move_out_from_slab_middle_A": [{"Mg": 0.12}, {"Mg": -0.11}]}, "ground_state": {"method": "r²SCAN", "program": "our DFT code", "energy_above_hull_meV_per_atom": 0, "magnetic_order_without_4f_moments": "none"}, "notes_on_the_results": {"notes": ["Relaxing moves Mg atoms by up to 2.1 Å, so the values are of a face that has rearranged, and may no longer end as it was cut.", "Another cut of this face gives 0.9 J/m², as the mean of its two sides.", "Another cut of this face gives 0.99 J/m²."]}, "run_times": {"this_property": ["The learned potential PET-OMat, first guess at the structure, which DFT may not use (29 atoms): 8 s on 4 vCPUs (AMD EPYC).", "The learned potential PET-OMat, screening and relaxations of candidate slabs, 4 runs: from 46 s (at most 112 atoms, 1 face) to 2.6 min (at most 196 atoms, 4 faces) on 16 vCPUs, summing to 5.8 min.", "Our DFT code, r²SCAN relaxation in a fixed cell, 6 runs (cell with vacuum): from 43 s (58 atoms, 16 k-points, 4 steps) to 5.7 min (87 atoms, 12 k-points, 5 steps) on 16 vCPUs, summing to 15 min.", "Our DFT code, r²SCAN single point, 9 runs: from 65 s (58 atoms, 25 k-points, cell with vacuum) to 9.3 min (87 atoms, 24 k-points, cell with vacuum) on 16 vCPUs, summing to 33 min.", "Together these used 14 vCPU-hours.", "These runs were for 6 cuts of its faces together."]}}